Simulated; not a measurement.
{"material": "amorphous SiO₂/largely crystalline HfO₂ with an oxide layer of 75% Mo and 25% Ge", "family": "dipole layers between amorphous silica and largely crystalline hafnia", "design": {"dopant": "Ge", "codopant": "Mo", "share": 75}, "added_cations_1e14_per_cm2": {"Ge": 1.81, "Mo": 5.44}, "method": "Learned potentials made this structure. NEP89 quenched the two films, and PET-MAD relaxed them, and then, with every mass set to 25 u, melted the middle of the stack at 5000 K, held it at 3200 K for 4.5 ps, cooled it to 1400 K in 9 ps and then to 100 K, and relaxed it. r²SCAN at 500 eV (PAW, Γ point, dipole correction) then relaxed it for up to 12 steps, towards 0.12 eV/Å. Atoms tagged 0 stayed where the potentials put them, and those tagged 2 moved as one body. The undoped stacks' and crystalline oxides' values were calculated beforehand in the DFT code, with the same PAW files. A threshold shift is the vacuum step of a blank, which is the same stack with a layer of HfO₂, less this stack's.", "check_against_measurements": "This method missed its check: for six elements, differences between mean shifts were 0.32 V off, where 0.25 was allowed and predicting no change gives 0.44. That supports a large change's direction, and not its size. The other quantities are unchecked. No measured shift was compared for Ge. No measured shift was compared for Mo.", "limits": "There is no silicon channel, gate metal or fixed charge, and the layer was put at the interface by hand. The potentials have no explicit long-range electrostatics. PET-MAD's energies favour large dipoles more than r²SCAN's do, so it probably exaggerates differences between layers. The slab's free faces can set its gap. The melt's height is fixed by an assumed volume for each oxide, which the added thickness mostly repeats.", "note": "This is one small glass. Its step scatters from glass to glass by 0.6 to 1.2 V, depending on the layer, so only the mean of many is a prediction. A state's shares are as the DFT code divides it among the atoms, and another division would give other shares.", "zero_of_the_shifts": "The blank only adds HfO₂ to HfO₂, which should shift nothing, yet its vacuum step lies 0.26 ± 0.05 V from that of the stack with no layer, for an unknown cause. So the zero of these shifts is unsure by about that much, and those from the blank were mostly more negative than the measured ones. This layer's mean shift is negative from the blank and positive from the stack with no layer, so the calculation doesn't show which way it moves a threshold.", "threshold_shift_of_all_cells_V": {"mean": -0.179, "standard_error": 0.084, "cells": 123, "mean_from_the_stack_with_no_layer": 0.086}, "r2SCAN": {"vacuum_step_hafnia_less_silica_eV": -1.551, "slab_gap_eV": 2.327, "highest_filled_state_shares": {"O": 0.95, "Si": 0.0, "Hf": 0.05, "Mo": 0.0, "Ge": 0.0}, "lowest_empty_state_shares": {"O": 0.36, "Si": 0.01, "Hf": 0.02, "Mo": 0.62, "Ge": 0.0}, "threshold_shift_V": 0.552, "largest_force_left_eV_per_angstrom": 0.108, "dopants": {"Ge": {"effective_coordination_number": 4.47, "oxygen_bond_angstrom": 1.801, "share_of_its_oxygens_on_Si": 0.44, "share_of_its_oxygens_on_Hf": 0.56}, "Mo": {"effective_coordination_number": 3.96, "oxygen_bond_angstrom": 1.795, "share_of_its_oxygens_on_Si": 0.17, "share_of_its_oxygens_on_Hf": 0.42}}, "Si_O_Si_bridges": 44, "oxygens_on_one_Si": 8, "O_O_bonds": 0}, "structure_from_the_learned_potentials": {"cell_angstrom": [10.5, 10.5, 31.0], "elements": "O O Si Si Si Si O Si O O O Si O O O O O O O O Si Si Si Si O O O O O O O Si O O O O O O Si O Si O O O Si Si Si Si O O Si Si Si O O O Si O O O O O O Si Si Si O O O O O O Hf O O O Hf O Hf O O Hf Hf O Hf O O O O Hf O Hf Hf O O O O O O O O O O O O O O O O Hf O O Hf Hf O Hf O O O O Hf Hf Hf O Hf Hf Hf Hf O O O O O O Hf O O O O Hf Hf O O Hf O Mo Mo O Ge O O Ge O O O O O O O O O O O O O O Mo O O Mo Mo Mo O O", "tags": "010000111110011101010010010000100010011011011011111011111011000100110000112111222221222122211122112221212111111212222112121212211211222112112121111111111111111111111111111111", "positions_angstrom": [[1.488, 1.186, 7.236], [3.751, 1.578, 10.122], [5.208, 3.607, 6.58], [2.001, 6.512, 8.801], [0.108, 1.765, 7.93], [2.524, 10.424, 7.01], [8.432, 4.428, 12.246], [8.141, 1.019, 12.126], [3.91, 3.292, 12.179], [1.406, 10.312, 11.156], [8.011, 9.656, 16.19], [10.142, 4.735, 8.23], [2.964, 9.984, 8.528], [9.422, 8.856, 10.792], [4.114, 9.604, 10.659], [7.8, 10.261, 13.102], [0.076, 7.246, 5.436], [8.442, 7.708, 12.973], [6.92, 10.474, 6.448], [7.244, 7.366, 17.477], [5.449, 0.636, 6.782], [6.545, 5.991, 6.721], [4.233, 4.843, 11.862], [3.738, 6.014, 6.444], [5.057, 3.62, 8.196], [6.853, 4.242, 10.264], [7.717, 6.801, 5.965], [5.443, 2.107, 6.103], [2.614, 6.814, 5.612], [1.752, 9.341, 6.078], [2.232, 7.167, 10.229], [5.653, 4.68, 9.259], [9.348, 0.839, 7.421], [1.266, 7.563, 7.804], [6.868, 8.744, 11.169], [9.539, 5.99, 7.409], [3.376, 6.123, 8.03], [2.663, 8.423, 12.492], [8.322, 4.848, 10.668], [9.103, 8.836, 6.551], [2.882, 9.844, 11.74], [0.158, 1.536, 9.529], [10.342, 3.314, 7.45], [2.174, 9.808, 17.976], [6.674, 4.969, 15.759], [9.23, 7.217, 6.365], [3.18, 1.995, 11.603], [7.195, 8.777, 12.8], [4.456, 5.106, 10.27], [9.264, 4.251, 9.508], [0.543, 1.223, 11.074], [4.172, 0.146, 9.407], [2.051, 7.056, 11.831], [7.074, 2.166, 12.533], [8.708, 6.418, 10.679], [0.44, 6.995, 12.118], [9.431, 7.475, 11.686], [7.96, 9.428, 8.645], [1.604, 2.367, 11.522], [7.845, 0.57, 10.588], [6.523, 4.466, 6.154], [3.907, 4.44, 6.017], [3.986, 0.092, 6.262], [8.001, 9.494, 10.24], [1.427, 7.761, 6.188], [8.323, 10.082, 7.219], [5.663, 5.025, 12.619], [2.995, 5.811, 12.323], [5.176, 6.732, 6.254], [1.083, 5.178, 8.84], [6.45, 5.825, 8.372], [5.37, 0.556, 8.401], [7.634, 1.857, 21.46], [2.569, 2.993, 21.387], [7.63, 4.313, 23.742], [8.284, 5.469, 15.833], [5.8, 9.644, 20.266], [9.321, 5.781, 21.851], [7.631, 8.094, 25.121], [0.635, 6.847, 23.539], [4.13, 4.319, 23.751], [5.881, 5.43, 24.025], [4.128, 8.097, 25.126], [9.398, 0.468, 21.951], [5.881, 0.185, 24.033], [0.63, 4.318, 23.751], [9.38, 1.548, 25.513], [5.76, 3.022, 21.494], [2.379, 1.553, 25.521], [4.13, 2.849, 25.145], [5.88, 1.55, 25.511], [0.698, 7.106, 21.4], [7.606, 7.124, 21.343], [2.382, 0.481, 21.881], [2.38, 9.245, 25.557], [2.38, 3.997, 25.564], [9.394, 9.385, 18.54], [4.15, 8.445, 19.895], [9.377, 3.993, 25.563], [0.633, 9.572, 23.741], [4.123, 1.6, 23.558], [0.505, 0.222, 20.119], [2.379, 6.803, 25.504], [5.884, 8.456, 13.714], [7.629, 1.595, 23.556], [9.402, 2.943, 21.807], [1.094, 8.177, 19.674], [6.037, 5.674, 21.728], [1.963, 6.886, 17.279], [5.982, 4.45, 20.036], [3.326, 6.618, 15.086], [4.118, 6.848, 23.54], [2.472, 9.673, 20.159], [0.632, 8.095, 25.126], [5.882, 9.241, 25.553], [2.38, 0.191, 24.038], [7.63, 9.568, 23.734], [4.577, 3.127, 19.116], [9.316, 4.319, 18.17], [4.129, 9.572, 23.741], [2.265, 4.504, 20.062], [0.63, 2.848, 25.145], [4.158, 1.778, 21.462], [9.382, 6.798, 25.493], [0.661, 1.789, 21.446], [9.38, 5.429, 24.025], [2.38, 5.435, 24.03], [4.12, 7.056, 21.405], [4.128, 5.535, 19.984], [5.883, 3.995, 25.563], [0.591, 5.652, 19.988], [2.414, 8.26, 21.727], [5.878, 6.801, 25.491], [0.632, 1.6, 23.558], [7.63, 2.846, 25.141], [2.347, 5.71, 21.849], [7.833, 0.356, 20.094], [9.379, 9.238, 25.551], [0.591, 3.14, 19.938], [9.447, 4.32, 20.317], [9.382, 0.185, 24.034], [7.749, 5.758, 19.651], [7.629, 6.842, 23.537], [0.67, 8.407, 17.748], [9.751, 1.331, 12.07], [4.75, 7.711, 15.097], [2.436, 5.354, 16.468], [6.764, 3.738, 14.724], [6.94, 3.839, 12.986], [5.878, 6.221, 15.136], [3.545, 9.479, 15.083], [9.375, 9.919, 20.373], [4.048, 4.175, 16.119], [9.444, 8.352, 21.285], [5.808, 2.087, 16.797], [1.147, 4.842, 15.538], [1.713, 1.108, 15.04], [7.679, 3.245, 19.965], [4.123, 0.478, 19.963], [4.972, 8.135, 16.69], [9.776, 6.87, 17.591], [2.349, 4.329, 17.988], [3.211, 1.454, 17.064], [6.151, 10.002, 18.185], [0.869, 9.248, 15.9], [6.523, 4.772, 17.387], [4.366, 2.756, 17.302], [7.327, 8.377, 19.807], [5.903, 0.479, 21.892], [8.438, 5.728, 17.63], [2.305, 10.366, 16.008], [7.606, 9.1, 17.737], [3.38, 0.672, 12.56], [5.849, 8.202, 21.783]]}, "structure_after_r2SCAN": {"cell_angstrom": [10.5, 10.5, 31.0], "elements": "O O Si Si Si Si O Si O O O Si O O O O O O O O Si Si Si Si O O O O O O O Si O O O O O O Si O Si O O O Si Si Si Si O O Si Si Si O O O Si O O O O O O Si Si Si O O O O O O Hf O O O Hf O Hf O O Hf Hf O Hf O O O O Hf O Hf Hf O O O O O O O O O O O O O O O O Hf O O Hf Hf O Hf O O O O Hf Hf Hf O Hf Hf Hf Hf O O O O O O Hf O O O O Hf Hf O O Hf O Mo Mo O Ge O O Ge O O O O O O O O O O O O O O Mo O O Mo Mo Mo O O", "tags": "010000111110011101010010010000100010011011011011111011111011000100110000112111222221222122211122112221212111111212222112121212211211222112112121111111111111111111111111111111", "positions_angstrom": [[1.488, 1.186, 7.236], [3.798, 1.582, 10.128], [5.208, 3.607, 6.58], [2.001, 6.512, 8.801], [0.108, 1.765, 7.93], [2.524, 10.424, 7.01], [8.518, 4.527, 12.211], [8.263, 1.106, 12.125], [4.001, 3.283, 12.208], [1.456, 10.354, 11.147], [9.086, 9.567, 16.213], [10.142, 4.735, 8.23], [2.964, 9.984, 8.528], [9.542, 8.886, 10.72], [4.145, 9.6, 10.652], [7.984, 10.338, 13.103], [0.076, 7.246, 5.436], [8.66, 7.769, 12.934], [6.92, 10.474, 6.448], [7.962, 7.436, 17.528], [5.449, 0.636, 6.782], [6.545, 5.991, 6.721], [4.324, 4.838, 11.925], [3.738, 6.014, 6.444], [5.057, 3.62, 8.196], [6.875, 4.284, 10.27], [7.717, 6.801, 5.965], [5.443, 2.107, 6.103], [2.614, 6.814, 5.612], [1.752, 9.341, 6.078], [2.323, 7.153, 10.217], [5.653, 4.68, 9.259], [9.348, 0.839, 7.421], [1.266, 7.563, 7.804], [7.008, 8.81, 11.193], [9.539, 5.99, 7.409], [3.376, 6.123, 8.03], [2.693, 8.439, 12.486], [8.345, 4.902, 10.636], [9.103, 8.836, 6.551], [2.918, 9.853, 11.733], [0.192, 1.564, 9.527], [10.342, 3.314, 7.45], [3.129, 9.93, 18.023], [7.402, 5.087, 15.865], [9.23, 7.217, 6.365], [3.252, 2.007, 11.614], [7.438, 8.845, 12.786], [4.508, 5.101, 10.326], [9.27, 4.252, 9.502], [0.623, 1.279, 11.06], [4.172, 0.146, 9.407], [2.149, 7.051, 11.82], [7.196, 2.24, 12.577], [8.758, 6.47, 10.608], [0.533, 6.955, 12.044], [9.559, 7.492, 11.599], [7.96, 9.428, 8.645], [1.69, 2.414, 11.504], [7.964, 0.625, 10.593], [6.523, 4.466, 6.154], [3.907, 4.44, 6.017], [3.986, 0.092, 6.262], [8.111, 9.55, 10.227], [1.427, 7.761, 6.188], [8.323, 10.082, 7.219], [5.73, 4.998, 12.756], [3.091, 5.828, 12.364], [5.176, 6.732, 6.254], [1.083, 5.178, 8.84], [6.45, 5.825, 8.372], [5.37, 0.556, 8.401], [8.659, 2.062, 21.49], [3.585, 3.182, 21.467], [8.678, 4.534, 23.766], [9.026, 5.522, 15.881], [6.848, 9.835, 20.278], [10.348, 5.979, 21.859], [8.678, 8.314, 25.145], [1.683, 7.068, 23.564], [5.178, 4.539, 23.776], [6.929, 5.65, 24.05], [5.176, 8.317, 25.151], [10.438, 0.677, 21.976], [6.928, 0.406, 24.058], [1.678, 4.538, 23.776], [10.428, 1.769, 25.538], [6.797, 3.223, 21.541], [3.427, 1.773, 25.546], [5.178, 3.069, 25.169], [6.928, 1.771, 25.536], [1.72, 7.296, 21.427], [8.636, 7.304, 21.374], [3.433, 0.675, 21.892], [3.428, 9.466, 25.582], [3.428, 4.218, 25.589], [10.387, 9.589, 18.598], [5.195, 8.623, 19.919], [10.424, 4.214, 25.587], [1.681, 9.792, 23.766], [5.17, 1.82, 23.583], [1.537, 0.407, 20.157], [3.427, 7.023, 25.529], [6.203, 8.481, 13.744], [8.677, 1.816, 23.58], [10.428, 3.149, 21.818], [2.1, 8.351, 19.712], [7.062, 5.877, 21.752], [2.651, 6.872, 17.31], [6.981, 4.627, 20.062], [3.996, 6.637, 15.128], [5.166, 7.068, 23.565], [3.508, 9.842, 20.181], [1.68, 8.316, 25.15], [6.93, 9.462, 25.577], [3.428, 0.412, 24.063], [8.678, 9.788, 23.759], [5.507, 3.275, 19.254], [10.312, 4.59, 18.167], [5.176, 9.793, 23.766], [3.3, 4.674, 20.147], [1.678, 3.069, 25.17], [5.196, 1.97, 21.467], [10.429, 7.019, 25.518], [1.694, 1.978, 21.475], [10.428, 5.649, 24.05], [3.428, 5.656, 24.054], [5.161, 7.257, 21.429], [5.147, 5.728, 20.018], [6.931, 4.215, 25.588], [1.63, 5.832, 20.021], [3.447, 8.456, 21.749], [6.926, 7.022, 25.516], [1.68, 1.821, 23.583], [8.678, 3.067, 25.166], [3.384, 5.917, 21.883], [8.83, 0.529, 20.166], [10.427, 9.459, 25.576], [1.616, 3.324, 19.974], [10.473, 4.508, 20.316], [10.43, 0.406, 24.059], [8.722, 5.925, 19.668], [8.676, 7.062, 23.562], [1.574, 8.552, 17.813], [9.859, 1.43, 12.075], [5.375, 7.758, 15.283], [3.22, 5.352, 16.547], [7.322, 3.902, 14.782], [7.108, 3.916, 13.054], [6.637, 6.391, 15.285], [4.341, 9.627, 15.165], [10.398, 10.118, 20.399], [4.921, 4.317, 16.201], [10.465, 8.551, 21.319], [6.694, 2.245, 16.91], [1.963, 4.702, 15.666], [2.609, 1.363, 15.202], [8.699, 3.427, 19.979], [5.167, 0.647, 19.974], [5.525, 8.149, 16.904], [10.485, 7.2, 17.564], [3.311, 4.375, 18.09], [4.115, 1.618, 17.201], [7.217, 10.128, 18.158], [1.701, 9.476, 16.003], [7.343, 4.876, 17.507], [5.26, 2.923, 17.426], [8.365, 8.524, 19.815], [6.922, 0.685, 21.911], [9.277, 5.906, 17.647], [3.155, 10.558, 16.111], [8.604, 9.112, 17.768], [3.425, 0.672, 12.557], [6.9, 8.418, 21.806]]}, "run_times": ["melt and quench of 2 cells with the learned potential PET-MAD, 64 runs (174 atoms): 3,781 to 7,024 s each on 4 vCPUs (AMD EPYC, Intel Xeon).", "r²SCAN relaxation, 128 runs (174 atoms): 132 to 1,080 s each on 16 vCPUs (AMD EPYC, Intel Xeon).", "HSE06 single point, 3 runs (174 atoms): 662 to 1,084 s each on 16 vCPUs (AMD EPYC, Intel Xeon)."]}